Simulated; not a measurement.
{"formula": "C10H14Cu2I2N4Se2", "space_group": "P2_1/c", "property": "point defect", "of": {"defect": "I vacancy"}, "method": {"name": "r²SCAN+rVV10 supercell at one k-point, searched from several starting structures in PBEsol, corrected for its size, and set against HSE06's band edges", "program": "VASP 6.6.1, with our DFT code for the band edges and the permittivity, and pydefect 0.10.1 for the correction", "known_error": "Seven anion vacancies' levels were 0.6 eV from measured ones on average; formation energies were 0.5 eV off for Schottky and Frenkel pairs, nearly all in halides, and a like calculation of neutral oxygen vacancies was 0.8 eV off."}, "notes": ["Charges from +3 to −1 were calculated, in a supercell of 136 atoms whose images lie 11.1 Å apart. There, at one mean-value k-point, away from Γ, VASP relaxed eleven defect structures with PBEsol, and then, with r²SCAN+rVV10, the best at each charge that the defect held. A relaxation stops, often at its first step in the second functional, once it is predicted to gain under 4 meV more in the first or 8 meV in the second, and that gain is counted. One that runs out of steps may have up to 50 meV left. The size correction (after Kumagai and Oba) uses a static permittivity of 4.5 to 5.1 by axis.", "The remaining notes are on the crystal's structure and ground state.", "r²SCAN binds monovalent Cu in halides too weakly against divalent Cu and the metal, by 0.3 to 0.5 eV for each Cu atom in our tests against measurement. So it makes the real CuCl, CuBr and CuI unstable, and halides with less Cu too stable.", "r²SCAN+rVV10 puts Cu's and Ag's filled d levels too high, so such a compound's gap is typically 0.6 to 1.1 eV too narrow, and can close."], "caution": "Some of these results are doubtful; see the notes after them.", "structure": {"cell": {"a": 9.788, "b": 10.547, "c": 7.909, "beta": 102.94}, "sites": [["Cu", "4e", 0.0642, 0.1213, 0.0348], ["C", "4e", 0.0485, 0.5316, 0.9493], ["C", "4e", 0.2384, 0.1262, 0.4576], ["C", "4e", 0.295, 0.5443, 0.1259], ["C", "4e", 0.4098, 0.0313, 0.6495], ["C", "4e", 0.4634, 0.2432, 0.5334], ["N", "4e", 0.1905, 0.0152, 0.5072], ["N", "4e", 0.3733, 0.1358, 0.5443], ["H", "4e", 0.0135, 0.5117, 0.8108], ["H", "4e", 0.0518, 0.634, 0.9702], ["H", "4e", 0.2768, 0.634, 0.182], ["H", "4e", 0.4188, 0.171, 0.0765], ["H", "4e", 0.4331, 0.7234, 0.8864], ["H", "4e", 0.4719, 0.243, 0.8996], ["H", "4e", 0.5136, 0.0214, 0.7307], ["Se", "4e", 0.1381, 0.2454, 0.3057], ["I", "4e", 0.209, 0.591, 0.5619]], "relaxed_in": "r²SCAN+rVV10", "starting_structure": "a measured one from the Crystallography Open Database"}, "values": {"host_band_gap_eV": 3.55, "stable_charges": [1, 0, -1], "transition_levels": [{"charges": "+1/0", "above_valence_band_eV": 2.0, "below_conduction_band_eV": 1.55}, {"charges": "0/-1", "above_valence_band_eV": 2.48, "below_conduction_band_eV": 1.07}], "formation_energy_with_fermi_level_at_valence_band_top_eV": {"+1": 0.03, "0": 2.03, "-1": 4.51}, "formation_energy_with_fermi_level_in_mid_gap_eV": 1.81, "growth_for_these_energies": {"chemical_potentials_from_elements_at_0_K_eV": {"I": -1.22}, "in_equilibrium_with": ["the phases into which the crystal would decompose, in its place", "elemental C", "solid NH₃ from the Materials Project", "solid NH₄I from the Materials Project", "solid CH₄ from the Materials Project"]}, "unpaired_electrons": {"+1": 0, "0": 1, "-1": 0}, "capture_of_a_carrier": {"charge_before": 0, "captures": "hole", "zero_phonon_line_eV": 2.0, "relaxation_energy_eV": 0.86, "mean_phonon_energy_meV": 21, "huang_rhys_factor": 42.0, "classical_barrier_to_nonradiative_capture_eV": 0.37, "emission_peak_if_radiative_eV": 1.13, "emission_width_at_300_K_eV": 0.51}}, "ground_state": {"method": "r²SCAN+rVV10", "program": "our DFT code", "energy_above_hull_meV_per_atom": 210, "magnetic_order": "none"}, "notes_on_the_results": {"notes": ["Aligned by the mean electrostatic potential, HSE06's valence-band top lies 0.61 eV below r²SCAN+rVV10's, and its conduction-band bottom 0.35 eV above r²SCAN+rVV10's, whose gap is 2.59 eV with the supercell's settings. These values leave out spin–orbit coupling, which narrows the ground state's gap by 0.08 eV. Unless it is said below, a deep level stays put while those edges move, so its depth changes by that edge's shift.", "At a charge of +1, its 2 nearest Cu (at first 2.63 Å away) move about 0.65 Å outwards, and its 3 nearest H (at first 2.93 to 3.15 Å away) move by under 0.05 Å on average. At a charge of 0, with one unpaired electron and 69% of the atoms' spin on two Cu and one I, its 2 nearest Cu (at first 2.63 Å away) move about 0.1 Å inwards, and its 3 nearest H (at first 2.93 to 3.15 Å away) move about 0.05 Å inwards. At a charge of −1, its 2 nearest Cu (at first 2.63 Å away) move about 0.6 Å inwards, and its 3 nearest H (at first 2.93 to 3.15 Å away) move about 0.05 Å inwards.", "By these energies the crystal can't form from H₂, I₂ and N₂ at 1000 K and 1 bar (−0.71 eV for H, −1.06 eV for I and −1.03 eV for N), so, of the growths that its competing phases allow, the one that needs the least of those gases is taken, whether or not it is the best. These energies put the crystal 210 meV per atom above its competing phases of other formulas, so it is taken as level with them, which narrows the chemical potentials' range or fixes them.", "At a charge of 0 the defect can capture a hole from the valence-band top, which frees 2.00 eV. The atoms then move, by 11.4 amu^½ Å in mass-weighted distance, and give 0.86 eV to phonons, so the emission peaks at 1.13 eV. Of that relaxation, 0.08 eV is the correction for the cell's size, mostly for the ions' polarisation beyond it. The motion and its forces are only those within the cell. By the forces that set off that motion, the phonons' mean energy is 21 meV, and so the Huang–Rhys factor is 42. That makes the band 0.31 eV wide at half its height in the cold, and 0.51 eV at 300 K. The two states' parabolas cross 0.37 eV up, which is the classical barrier to capture without light. Any error in HSE06's gap passes into these energies. Stiff modes rule the phonons' mean energy, so the Huang–Rhys factor is a lower bound. In our tests in GaN, this method's emission peaks were 0.15 to 0.9 eV too low.", "No growth is in equilibrium with so unstable a crystal. Its own atoms' chemical potentials are on average 0.21 eV higher than those that are used, and one element's may be many times that, which would shift the formation energies, but not the levels.", "HSE06 often makes so wide a gap too narrow, by a few tenths of an eV or, in the widest, by over 2 eV, so levels may lie further from one edge or both than is given, and one just inside the true gap may be missed. The edges' error also passes into the formation energies of charged states, and of those with a shallow or localised carrier."]}, "run_times": {"this_property": ["Our DFT code, r²SCAN single point, 2 runs (68 atoms): 11 s (12 k-points) and 23 s (48 k-points) on 16 vCPUs (AMD EPYC).", "Our DFT code, r²SCAN single point with band energies, 4 runs (68 atoms): from 15 s (12 k-points, bands at 17 k-points) to 41 s (12 k-points, bands at 63 k-points) on 16 vCPUs (AMD EPYC), summing to 98 s.", "Our DFT code, HSE06 single point with band energies (68 atoms, 12 k-points, bands at 2 k-points): 5.5 min on 32 vCPUs (AMD EPYC).", "Our DFT code, r²SCAN DFPT Γ-point phonons, permittivity and Born charges with their ground state (68 atoms, 24 k-points, further k-points of its own for the field's response): 7.0 min on 16 vCPUs (AMD EPYC).", "pydefect, finite-size charge corrections, 12 runs: 2 to 3 s each on 4 vCPUs (AMD EPYC), summing to 29 s.", "Its runs, timed or not, include those on the perfect crystal, and any on an element, but not those behind its hull of competing phases."]}}